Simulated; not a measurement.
{"material": "amorphous In₇₄Zn₂₆ oxide", "nominal_atomic_percent": {"In": 31.22, "O": 57.81, "Zn": 10.97}, "how_its_cells_were_made": "The learned potential PET-MAD-S 1.6 cooled 6 melts of about 100 atoms (starting temperature 3100 to 3700 K) at 69 to 250 K/ps, with its pressure corrected to DFT's, to 45% of their starting temperature, and then to 300 K in a few ps. VASP, in r²SCAN+rVV10 without spin, then relaxed each glass's atoms and volume at 0 K. Springs kept the hot anions from pairing. So fast a quench leaves more disorder than a real glass has, and the composition may really crystallise or unmix.", "cell": "Number 3 of 6. One cell's values scatter about the glass's.", "atoms_in_the_cell": {"In": 30, "O": 56, "Zn": 11}, "structure": {"method": "A learned potential's quench, last relaxed in r²SCAN+rVV10 by our DFT code.", "cubic_cell_side_angstrom": 10.871, "positions_angstrom": {"In": [[10.43, 3.04, 4.11], [8.31, 0.01, 5.21], [0.35, 1.13, 6.42], [2.37, 6.4, 2.03], [10.49, 8.43, 0.53], [6.32, 0.9, 2.22], [3.22, 7.34, 5.19], [1.57, 3.22, 1.55], [5.36, 6.2, 8.22], [3.32, 1.08, 4.63], [8.5, 5.99, 5.67], [0.6, 9.29, 3.69], [5.58, 6.4, 2.98], [7.6, 3.88, 2.86], [6.23, 2.74, 9.78], [6.25, 8.31, 5.81], [9.74, 0.46, 1.76], [6.81, 8.79, 0.11], [10.59, 5.42, 10.37], [0.91, 1.67, 9.53], [8.25, 8.69, 2.95], [2.48, 4.26, 4.59], [4.12, 0.4, 10.67], [8.43, 2.83, 7.32], [0.27, 9.11, 7.43], [4.06, 2.48, 7.48], [2.87, 4.59, 9.64], [7.39, 5.71, 0.27], [9.01, 10.78, 9.1], [8.61, 7.67, 8.43]], "O": [[0.27, 3.47, 10.77], [6.06, 6.99, 10.05], [6.85, 10.15, 6.43], [4.02, 7.58, 1.4], [3.69, 5.68, 3.58], [2.08, 7.95, 3.57], [7.17, 6.69, 7.26], [2.13, 8.48, 6.87], [4.64, 7.45, 6.73], [7.5, 9.33, 9.11], [5.28, 2.05, 0.69], [9.22, 4.7, 4.02], [7.06, 7.39, 1.76], [0.95, 5.36, 8.7], [5.97, 2.58, 3.42], [10.14, 7.72, 2.61], [5.52, 10.15, 1.0], [1.35, 0.13, 8.05], [6.38, 2.6, 6.76], [0.98, 4.79, 2.96], [1.39, 0.11, 4.86], [0.64, 10.0, 1.64], [3.92, 3.04, 5.52], [0.27, 1.85, 2.55], [8.66, 9.61, 0.98], [10.45, 2.37, 7.99], [7.03, 10.38, 3.55], [9.17, 1.92, 5.39], [0.98, 3.08, 5.62], [2.98, 2.72, 3.06], [2.21, 5.7, 6.07], [3.05, 4.56, 0.84], [5.0, 8.14, 4.08], [0.95, 6.78, 0.52], [3.66, 9.58, 9.57], [7.97, 7.78, 4.77], [9.98, 7.44, 6.91], [9.32, 4.62, 6.95], [6.05, 4.76, 1.64], [7.86, 3.97, 9.95], [9.97, 1.06, 10.57], [9.66, 10.26, 3.72], [9.67, 10.56, 6.95], [4.9, 4.17, 8.78], [10.33, 9.08, 9.38], [4.96, 1.26, 8.95], [3.66, 0.04, 2.86], [7.65, 1.42, 8.73], [2.34, 2.92, 8.55], [9.06, 6.82, 10.3], [4.0, 0.47, 6.54], [2.29, 1.39, 0.3], [9.06, 4.79, 1.34], [6.63, 5.17, 4.49], [3.4, 6.53, 9.1], [8.22, 2.0, 1.81]], "Zn": [[1.99, 0.45, 2.0], [3.13, 10.04, 7.73], [3.9, 7.87, 10.39], [10.16, 5.82, 2.66], [6.12, 0.57, 7.53], [5.81, 3.51, 5.16], [4.55, 3.43, 1.99], [0.36, 4.15, 7.28], [4.33, 9.15, 2.53], [1.97, 6.71, 7.72], [9.15, 2.91, 0.19]]}}, "density": {"method": "The volume that VASP's r²SCAN+rVV10 gave after the learned potential's quench.", "known_error": "It was 4% from the measured density (root mean square) in 45 oxide glasses and dense films.", "g_per_cm3": 6.54}, "thermal_conductivity": {"method": "Calculated by the harmonic theory of Allen and Feldman, in r²SCAN+rVV10 without spin, by our plane-wave PAW DFT code. That relaxed the cell's atoms again at its volume, to 0.003 eV/Å, and found its force constants by perturbation theory, at 500 eV and Γ. They were interpolated to 4×4×4 wavevectors, with the long-ranged forces of the Born charges. A mode's diffusivity sums its couplings to the others by the heat flux, and we gave that sum's delta function a Gaussian's standard deviation of 0.99 meV, which is four spacings of the lower half of the modes. The modes have Bose–Einstein statistics, and the structure is frozen at every temperature. Anharmonicity, the long free paths of sound waves, any electrons' heat and a film's interfaces are left out.", "known_error": "It usually reads low, and it failed its check on films. For about 55 bulk oxide glasses at room temperature, it gave a median 0.8 of the measured value, and 0.65 to 1.1 for eight in ten. About a quarter of those were measured as diffusivities, which we multiplied by our own heat capacities. For 19 oxide and nitride films the median was 0.8 too, but that range was 0.5 to 1.6, and it predicted the changes between one laboratory's films no better than assuming none. In–Zn and In–Ga–Zn oxides read 0.45 to 0.75, and no oxide of Hf or Zr could be checked. Other temperatures are nearly unchecked, and the cold values can be much lower still, as Si₃N₄'s was at 100 K.", "at_300_k_w_per_m_k": 0.784, "along_x_y_and_z_at_300_k_w_per_m_k": [0.784, 0.818, 0.751], "by_temperature_w_per_m_k": {"100 K": 0.455, "150 K": 0.59, "200 K": 0.681, "250 K": 0.743, "300 K": 0.784, "400 K": 0.834, "500 K": 0.861, "600 K": 0.876}}, "dielectric_response": {"method": "Perturbation theory in r²SCAN+rVV10 by our DFT code, on a shifted 2×2×2 mesh, with the ions' part from the harmonic modes at Γ. One soft mode can dominate that part in a cell.", "known_error": "These weren't themselves checked against measurements. In 356 oxide cells both constants were a median 2% above those of a method in VASP, whose static constant erred by about 25% against measured oxides. That one was 1.6 to 1.8 times too high for five of nine films with much La or Zr, and only 0.4 to 0.6 of the four highest measured constants, those of Nb₂O₅, SrTa₂O₆, LaLuO₃ and a bismuth borate.", "electronic_dielectric_constant": 4.45, "static_dielectric_constant": 15.3, "mean_born_charges_e": {"In": 3.19, "O": -2.14, "Zn": 2.18}}, "notes_on_the_results": {"remarks": ["2 of the 6 melts showed Bragg peaks at first, and ended amorphous only when cooled again, faster."]}, "run_times": ["r²SCAN+rVV10 relaxation, perturbation theory with a field and Allen–Feldman sums in our DFT code (97 atoms): 649 s on 16 vCPUs (AMD EPYC)."]}